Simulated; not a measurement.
{"formula": "Cs7Cd3Br13", "space_group": "I4/mcm", "property": "Bader charges", "method": {"name": "r²SCAN+rVV10, with Bader's analysis of the density", "program": "our DFT code", "known_error": "In our tests on over 100 crystals, our DFT code's and VASP's mean charges of an element differed by 0.01 e in the median, and by about 0.3 e at most, in perchlorates, where our DFT code's match a calculation with all the electrons."}, "notes": ["Sites are numbered by element in the order of the structure's list, and are given only where an element's atoms differ by 0.05 e or more.", "A Bader charge is not an oxidation state: in a salt it's usually smaller, and in an alloy it also counts how the atoms share the space.", "Our own script averages the atoms' charges, and gives any maximum of the density on a bond between two like atoms of a non-metal or metalloid to those atoms.", "The remaining notes are on the crystal's structure and ground state.", "The gap of a halide in r²SCAN+rVV10 is typically 25 to 35% too narrow, by our tests."], "values": {"mean_charges_e": {"Cs": 0.85, "Cd": 1.02, "Br": -0.69}, "charges_of_unlike_sites_e": {"Cd1": 1.09, "Cd2": 0.98, "Br1": -0.69, "Br2": -0.68, "Br3": -0.73, "Br4": -0.67}, "mean_basin_volumes_Å3": {"Cs": 39.2, "Cd": 19.1, "Br": 41.7}}, "structure": {"cell": {"a": 17.774, "c": 11.175}, "sites": [["Cs", "4b", 0, 0.5, 0.25], ["Cs", "8h", 0.2129, 0.7129, 0], ["Cs", "16j", 0.202, 0, 0.25], ["Cd", "4c", 0, 0, 0], ["Cd", "8h", 0.3727, 0.8727, 0], ["Br", "4a", 0, 0, 0.25], ["Br", "16k", 0.0151, 0.6586, 0], ["Br", "16k", 0.1121, 0.8898, 0], ["Br", "16l", 0.1744, 0.6744, 0.2955]], "relaxed_in": "r²SCAN+rVV10", "starting_structure": "a calculated one from the Materials Project"}, "ground_state": {"method": "r²SCAN+rVV10", "program": "our DFT code", "energy_above_hull_meV_per_atom": 9, "magnetic_order": "none"}, "run_times": {"this_property": ["Our DFT code, r²SCAN+rVV10 single point with Bader charges (46 atoms, 45 k-points): 76 s on 16 vCPUs (Intel Xeon)."]}}